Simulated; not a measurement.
{"material": "amorphous Ti₅₈Ni₄₂", "family": "amorphous metals", "design": {"base": "Ti", "second": "Ni", "second_percent": 42, "third": null, "third_percent": 0, "fourth": null, "fourth_percent": 0}, "nominal_atomic_percent": {"Ni": 42.0, "Ti": 58.0}, "method": "One cell of this glass, which learned potentials quenched from the melt and DFT then relaxed. One cell's values scatter about the glass's. So fast a quench leaves more disorder than a real glass has, and the composition may really crystallise or unmix. VASP then calculated the cells in r²SCAN at one k-point, without spin. A cell counts as relaxed if no force is over 0.15 eV/Å. For the moduli, our DFT code relaxed the atoms of this cell further, to a tolerance of 0.01 eV/Å, in r²SCAN at one k-point, at VASP's volume and with spin treated as in VASP. No atom moved by more than 0.09 Å. Our DFT code then relaxed the atoms again under each of six strains, at ±1%. A cell gives no moduli if an atom then moves by over 0.15 Å. One k-point is coarse for a metal, so a finer mesh could move the moduli either way. The moduli are Voigt's averages, an upper bound. Neighbours are counted within the mean of their solid-angle shells, and their means are over the atoms. The mean bond length averages each kind of bond's median. The formation energy is from the elements' crystals and molecules, whose runs had their own cutoff and k-meshes, with no correction.", "check_against_measurements": {"summary": "Against measurements on amorphous metals, this method's mean error, and its root-mean-square error in a change, were: density 3% high and 9% (31 cases); Young's modulus 9% low and 17% (58 cases, and 2 with no value). Over amorphous materials of all sorts, they were 1% high and 2% for 50 bond lengths, and 1% high and 13% for 53 coordination numbers. No formation energy or thermal conductivity was compared. Magnetisations were compared almost only for alloys rich in Fe, Co and Ni. The spins start parallel, so a dilute alloy can keep a moment here and really be no ferromagnet, as Co₄₅Y₅₅ did, with 0.12 T. Moduli for which DFT relaxed the atoms under strain, as here, weren't compared with measurements. In those that were, a learned potential proposed how the atoms shift, which relaxes them less fully, and so gives stiffer values. So this record's method is probably further below measured moduli, on average, than that comparison shows.", "properties": {"density": {"bar": "missed, with an error in a change of 9%, against a bar of 5.5% and 80% for predicting no change", "least_change_taken_as_resolved": "10%"}, "Young's modulus": {"bar": "unchecked", "least_change_taken_as_resolved": "22%"}}}, "atoms_in_the_cell": {"Ni": 42, "Ti": 58}, "density_g_per_cm3": 6.151, "youngs_modulus_gpa": 97.599, "mean_coordination": 12.32, "mean_bond_length_angstrom": 2.72, "formation_energy_ev_per_atom": -0.243, "bulk_modulus_gpa": 147.659, "shear_modulus_gpa": 35.112, "failures": [], "structure_from_the_learned_potential": {"cubic_cell_side_angstrom": 11.238, "positions_angstrom": {"Ni": [[5.593, 9.887, 0.254], [4.429, 5.348, 10.282], [8.04, 1.822, 10.833], [6.708, 3.402, 6.331], [10.039, 1.689, 4.111], [7.751, 9.269, 3.506], [2.423, 1.987, 2.942], [6.116, 3.628, 10.57], [5.337, 0.709, 8.482], [1.2, 3.736, 9.33], [7.307, 7.107, 7.555], [10.769, 6.941, 5.13], [5.102, 4.544, 3.134], [1.07, 10.358, 11.171], [1.485, 8.496, 4.526], [1.944, 10.487, 6.233], [4.366, 10.042, 6.817], [9.064, 6.565, 0.472], [2.059, 3.127, 7.11], [2.828, 1.477, 5.345], [3.237, 0.322, 10.254], [2.971, 7.502, 9.426], [8.906, 9.081, 7.692], [3.422, 8.746, 2.85], [5.565, 7.875, 2.187], [8.536, 5.359, 5.668], [6.764, 8.525, 9.488], [8.615, 4.861, 2.182], [3.913, 6.177, 1.518], [9.842, 6.751, 7.377], [7.523, 0.108, 1.36], [6.208, 10.682, 4.975], [10.715, 9.624, 9.385], [7.029, 6.159, 10.043], [9.825, 9.222, 0.464], [4.487, 3.006, 7.434], [10.652, 2.856, 0.008], [6.772, 2.944, 1.641], [0.209, 3.115, 2.591], [10.422, 9.165, 4.222], [7.484, 0.92, 6.676], [1.8, 3.088, 0.549]], "Ti": [[0.559, 1.022, 1.523], [5.267, 1.302, 5.99], [3.941, 6.582, 4.002], [9.109, 7.662, 9.584], [0.778, 7.125, 8.343], [3.809, 3.827, 5.195], [9.911, 7.447, 2.598], [0.664, 0.124, 4.23], [5.143, 7.478, 10.955], [5.619, 1.185, 0.039], [4.598, 9.853, 9.31], [4.956, 7.415, 8.018], [2.818, 8.13, 6.464], [4.912, 1.776, 3.188], [2.339, 4.448, 2.787], [6.74, 9.889, 7.308], [2.201, 5.552, 11.009], [2.941, 5.264, 7.879], [0.953, 2.972, 4.908], [5.586, 10.291, 2.574], [0.327, 7.683, 11.214], [7.541, 1.058, 3.847], [11.093, 4.554, 7.007], [2.981, 8.742, 0.414], [9.604, 10.674, 2.487], [8.496, 4.253, 10.91], [9.972, 0.324, 10.977], [0.978, 9.504, 2.223], [11.135, 9.22, 6.633], [7.234, 3.791, 3.982], [11.034, 5.058, 1.215], [7.066, 2.322, 8.63], [9.919, 2.727, 8.927], [5.709, 4.786, 8.378], [9.15, 2.642, 6.171], [8.43, 4.84, 8.063], [7.13, 6.618, 3.473], [9.16, 2.305, 1.925], [1.048, 1.33, 9.784], [0.308, 1.083, 6.919], [3.009, 0.847, 7.746], [10.7, 5.309, 9.722], [5.586, 8.426, 5.037], [8.449, 7.916, 5.527], [10.203, 4.709, 4.084], [7.543, 10.662, 10.008], [6.414, 5.456, 1.14], [5.986, 5.793, 5.849], [1.498, 6.92, 2.481], [1.782, 9.692, 8.82], [7.614, 8.58, 1.011], [4.196, 3.466, 1.025], [1.574, 5.711, 5.228], [3.481, 10.563, 4.334], [9.123, 10.82, 5.436], [3.257, 0.272, 1.458], [3.641, 2.894, 9.679], [9.407, 0.147, 8.163]]}}, "structure_relaxed_by_dft": {"cubic_cell_side_angstrom": 11.227, "positions_angstrom": {"Ni": [[5.538, 10.094, 10.922], [4.383, 5.411, 10.274], [8.035, 1.887, 11.144], [6.762, 3.665, 6.493], [9.818, 1.748, 4.122], [7.658, 9.233, 3.232], [2.479, 1.942, 3.128], [6.097, 3.733, 10.564], [5.519, 0.461, 8.574], [1.261, 3.423, 9.339], [7.308, 7.075, 7.516], [10.647, 6.846, 4.845], [5.218, 4.815, 3.207], [0.666, 10.287, 0.096], [1.481, 8.518, 4.539], [1.812, 10.63, 6.297], [4.364, 10.453, 6.418], [9.022, 6.56, 0.434], [2.362, 3.265, 7.117], [3.176, 1.471, 5.479], [3.609, 0.194, 10.193], [2.877, 7.487, 9.466], [8.798, 9.187, 7.641], [3.329, 8.726, 2.602], [5.598, 7.621, 2.412], [8.533, 5.331, 5.711], [6.618, 8.486, 9.352], [8.583, 4.938, 2.176], [3.831, 6.221, 1.557], [9.834, 6.746, 7.277], [7.621, 10.835, 1.033], [6.055, 10.736, 4.514], [10.478, 9.443, 9.472], [6.879, 6.159, 9.949], [9.564, 9.152, 0.423], [4.676, 2.693, 7.468], [10.776, 2.951, 0.063], [6.782, 3.232, 1.687], [0.388, 3.245, 2.734], [10.243, 9.201, 4.214], [7.853, 0.48, 7.486], [1.89, 2.999, 0.679]], "Ti": [[0.536, 1.081, 1.778], [5.976, 1.305, 5.994], [3.744, 6.752, 4.116], [9.022, 7.483, 9.488], [0.725, 7.194, 8.41], [4.068, 3.822, 5.363], [9.884, 7.562, 2.494], [0.38, 0.163, 4.531], [4.897, 7.637, 10.997], [5.754, 1.281, 0.305], [4.283, 9.521, 8.9], [4.889, 7.184, 7.861], [2.847, 8.392, 6.486], [4.932, 1.813, 3.212], [2.576, 4.43, 2.983], [6.524, 9.689, 7.113], [2.147, 5.422, 11.141], [2.7, 5.258, 8.178], [1.165, 2.937, 4.999], [5.371, 10.117, 2.099], [0.264, 7.578, 0.048], [7.379, 0.899, 3.107], [11.107, 4.562, 7.073], [2.737, 9.094, 0.234], [9.648, 10.685, 2.434], [8.514, 4.286, 10.899], [9.911, 0.397, 10.993], [0.932, 9.571, 2.363], [11.054, 8.911, 6.428], [7.173, 3.586, 4.086], [10.953, 5.094, 1.364], [7.056, 2.322, 8.807], [9.839, 2.572, 9.031], [5.582, 4.719, 8.317], [9.131, 2.488, 6.352], [8.444, 4.797, 8.12], [7.46, 6.483, 3.456], [9.276, 2.551, 1.953], [1.255, 1.168, 10.129], [0.609, 1.662, 7.262], [3.116, 0.8, 7.858], [10.871, 5.199, 9.756], [5.603, 8.499, 4.757], [8.396, 7.952, 5.488], [10.131, 4.531, 4.198], [7.689, 10.606, 9.757], [6.336, 5.625, 1.019], [6.101, 5.912, 5.662], [1.421, 6.872, 2.582], [1.472, 9.843, 8.785], [7.402, 8.411, 0.797], [4.259, 3.58, 1.079], [1.527, 5.704, 5.321], [3.307, 10.621, 4.125], [8.697, 10.871, 5.285], [3.22, 0.592, 1.263], [3.767, 2.818, 9.727], [10.118, 11.2, 7.99]]}}, "run_times": ["tight r²SCAN relaxation in our DFT code, 6 runs (100 atoms): 40 to 86 s each on 16 vCPUs (AMD EPYC, Intel Xeon).", "r²SCAN relaxations in our DFT code at a strain of each sign, 27 runs (100 atoms): 60 to 163 s each on 16 vCPUs (AMD EPYC, Intel Xeon)."]}